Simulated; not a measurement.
{"formula": "LaOS", "space_group": "Cmce", "property": "electric field gradients and quadrupole couplings", "method": {"name": "r²SCAN", "program": "dft", "known_error": "In our tests on 74 crystals, 83 quadrupole couplings of various elements lay typically 10% from the measured ones, and within 25% four times in five, though small ones can be far off."}, "notes": ["The gradients are for atoms at rest. Vzz is the tensor's principal value of largest size. A coupling is the size of eQVzz/h, for the isotope's tabulated quadrupole moment Q (Stone, IAEA, INDC(NDS)-0833, 2021).", "The remaining notes are on the crystal's structure and ground state.", "The gap in r²SCAN is typically 20 to 30% too narrow, by our tests."], "values": {"sites": {"La": {"Vzz_1e21_V_per_m2": 7.06, "asymmetry": 0.46, "Vzz_axis": "along a", "isotope": "139La", "quadrupole_coupling_size_MHz": 35.2, "highest_NQR_line_MHz": 7.37}, "O": {"Vzz_1e21_V_per_m2": 0.85, "asymmetry": 0.47, "isotope": "17O", "quadrupole_coupling_size_MHz": 0.524, "highest_NQR_line_MHz": 0.151}, "S": {"Vzz_1e21_V_per_m2": 25.8, "asymmetry": 0.02, "isotope": "33S", "quadrupole_coupling_size_MHz": 43.2, "highest_NQR_line_MHz": 21.6}}}, "structure": {"cell": {"a": 13.27, "b": 5.95, "c": 5.945}, "sites": [["La", "8d", 0.1612, 0, 0], ["O", "8e", 0.25, 0.2442, 0.25], ["S", "8f", 0, 0.1247, 0.625]], "relaxed_in": "r²SCAN", "starting_structure": "a calculated one from the Materials Project"}, "ground_state": {"method": "r²SCAN", "program": "dft", "energy_above_hull_meV_per_atom": 0, "magnetic_order": "none"}, "notes_on_the_results": {"notes": ["The remaining notes are on the crystal's structure and ground state.", "The crystal's relaxation began in space group Pbcm with 24 atoms in the primitive cell, and ended within 0.03 Å of the higher symmetry of space group Cmce."]}, "run_times": {"this_property": ["r²SCAN single point with electric field gradients (12 atoms, 200 k-points): 14 s on 4 vCPUs (AMD EPYC)."]}}